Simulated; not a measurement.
{"formula": "Cu4IBr2Cl", "space_group": "I-42m", "property": "effective masses", "method": {"name": "r²SCAN without spin–orbit coupling or phonons, as the bare bands' conductivity masses, averaged over each edge's carriers at 300 K", "program": "The DFT code and BoltzTraP2 26.3.1"}, "notes": ["A carrier's mass is the harmonic mean over directions.", "The distance to the next band is the least at one k-point, among the states within 0.1 eV of the edge.", "Spin–orbit coupling on its heavy atoms can change the masses markedly.", "Spin–orbit coupling splits a degenerate valence top, and can make the holes' density-of-states mass lighter.", "The remaining notes are on the crystal's structure and ground state.", "r²SCAN binds monovalent Cu in halides too weakly against divalent Cu and the metal, by 0.3 to 0.5 eV for each Cu atom in our tests against measurement. So it makes the real CuCl, CuBr and CuI unstable, and halides with less Cu too stable.", "r²SCAN puts Cu's and Ag's filled d levels too high, so such a compound's gap is typically 1 to 2 eV too narrow, and can close."], "caution": "Some of these results are doubtful; see the notes after them.", "structure": {"cell": {"a": 5.653, "c": 11.435}, "sites": [["Cu", "8i", 0.2315, 0.2315, 0.376], ["I", "2a", 0, 0, 0], ["Br", "4d", 0, 0.5, 0.25], ["Cl", "2b", 0, 0, 0.5]], "relaxed_in": "r²SCAN", "starting_structure": "a calculated one from the Alexandria database"}, "values": {"electron_mass_mₑ": 0.22, "electron_density_of_states_mass_mₑ": 0.21, "effective_density_of_conduction_states_at_300_K_per_cm3": 2.5e+18, "conduction_bottom_at": "Γ", "distance_to_the_next_conduction_band_eV": 2.12, "hole_mass_mₑ": 1.4, "hole_masses_by_direction_mₑ": {"in the ab plane": 1.4, "along c": 1.4}, "hole_density_of_states_mass_mₑ": 3.4, "effective_density_of_valence_states_at_300_K_per_cm3": 1.6e+20, "valence_top_at": "Γ", "distance_to_the_next_valence_band_eV": 0.0}, "ground_state": {"method": "r²SCAN", "program": "dft", "energy_above_hull_meV_per_atom": 50, "magnetic_order": "none"}, "notes_on_the_results": {"notes": ["Three bands meet at the valence top, to within 5 meV.", "The gap of these bands, 1.13 eV, is well under HSE06's with spin–orbit coupling, 2.28, so a light band's mass is probably too light."], "on_the_method": {"known_error": "These bands' gap is far from HSE06's, which our tests don't cover, and a light band's mass can then be off by a factor of two or more."}}, "run_times": {"this_property": ["r²SCAN single point with band energies, 4 runs (8 atoms, 75 k-points): from 7 s (bands at 1 k-point) to 53 s (bands at 155 k-points) on 4 vCPUs (Intel Xeon), summing to 97 s.", "r²SCAN single point with band energies, 3 runs (8 atoms, 75 k-points): from 20 s (bands at 320 k-points) to 24 s (bands at 255 k-points) on 16 vCPUs (Intel Xeon), summing to 66 s.", "BoltzTraP2, band interpolation and Boltzmann transport (8 atoms, 4 bands, 500 irreducible k-points): 13 s on 4 vCPUs (AMD EPYC).", "Together these used 25 vCPU-minutes."]}}